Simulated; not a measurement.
{"formula": "Cs2PbHgO4", "space_group": "C2", "property": "effective masses", "method": {"name": "r²SCAN without spin–orbit coupling or phonons, as the bare bands' conductivity masses, averaged over each edge's carriers at 300 K", "program": "The DFT code and BoltzTraP2 26.3.1", "known_error": "We have no test on bands as narrow as its holes', whose masses depend strongly on the functional, and whose real carriers often hop as small polarons, while in our tests the electrons' masses of 12 semiconductors were 8% off HSE06's."}, "notes": ["A carrier's mass is the harmonic mean over directions.", "The distance to the next band is the least at one k-point, among the states within 0.1 eV of the edge.", "Spin–orbit coupling on its heavy atoms can change the masses markedly.", "Coordinates of k are in the reciprocal axes of the conventional cell.", "The remaining notes are on the crystal's structure and ground state.", "The gap in r²SCAN is typically 20 to 30% too narrow, by our tests."], "caution": "Some of these results are doubtful; see the notes after them.", "structure": {"cell": {"a": 8.8, "b": 8.244, "c": 6.408, "beta": 130.89}, "sites": [["Cs", "2a", 0, 0, 0], ["Cs", "2b", 0, 0.2362, 0.5], ["Pb", "2a", 0, 0.5169, 0], ["Hg", "2b", 0, 0.7108, 0.5], ["O", "4c", 0.1371, 0.6846, 0.9072], ["O", "4c", 0.2305, 0.4223, 0.375]], "relaxed_in": "r²SCAN", "starting_structure": "a calculated one from the Alexandria database"}, "values": {"electron_mass_mₑ": 0.6, "electron_masses_by_direction_mₑ": {"at 6° from the normal to the ab plane": 0.43, "along b": 0.75, "at 6° from a": 0.77}, "electron_density_of_states_mass_mₑ": 0.61, "effective_density_of_conduction_states_at_300_K_per_cm3": 1.2e+19, "conduction_bottom_at": "Γ", "distance_to_the_next_conduction_band_eV": 2.82, "hole_mass_mₑ": 5.4, "hole_masses_by_direction_mₑ": {"at 10° from the normal to the bc plane": 3.0, "at 10° from c": 8.6, "along b": 9.4}, "hole_density_of_states_mass_mₑ": 9.3, "effective_density_of_valence_states_at_300_K_per_cm3": 7.2e+20, "valence_top_at": "near k = (0.96, 0, −0.75)", "distance_to_the_next_valence_band_eV": 0.18}, "ground_state": {"method": "r²SCAN", "program": "dft", "energy_above_hull_meV_per_atom": 36, "magnetic_order": "none"}, "notes_on_the_results": {"notes": ["HSE06 puts the valence top near k = (0.63, 0, −0.45), so the holes' masses may differ from these."]}, "run_times": {"this_property": ["r²SCAN single point with band energies, 2 runs (8 atoms, 60 k-points): 12 s (bands at 1 k-point) and 31 s (bands at 88 k-points) on 4 vCPUs (Intel Xeon).", "r²SCAN single point with band energies, 4 runs (8 atoms, 60 k-points): from 11 s (bands at 297 k-points) to 26 s (bands at 320 k-points) on 16 vCPUs, summing to 64 s.", "BoltzTraP2, band interpolation and Boltzmann transport (8 atoms, 5 bands, 498 irreducible k-points): 6 s on 4 vCPUs (AMD EPYC).", "Together these used 20 vCPU-minutes."]}}